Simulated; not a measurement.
{"formula": "Ca2IrPt3Si4", "space_group": "P-4m2", "property": "Mössbauer parameters", "of": {"nucleus": "193Ir"}, "method": {"name": "r²SCAN", "program": "dft", "known_error": "These runs use's own PAW data, which differ from the ground state's."}, "notes": ["Spin–orbit coupling is left out, which can move the gradients at and beside Ir and Pt. In our tests it moved some heavy elements' by next to nothing, and Bi's in Bi₂Se₃ by over half."], "structure": {"cell": {"a": 4.093, "c": 10.166}, "sites": [["Ca", "2g", 0, 0.5, 0.2534], ["Ir", "1a", 0, 0, 0], ["Pt", "1b", 0.5, 0.5, 0], ["Pt", "2g", 0, 0.5, 0.6298], ["Si", "1c", 0.5, 0.5, 0.5], ["Si", "1d", 0, 0, 0.5], ["Si", "2g", 0, 0.5, 0.8677]], "relaxed_in": "r²SCAN", "starting_structure": "a calculated one from the Alexandria database"}, "values": {"sites": {"Ir": {"isomer_shift_mm_per_s": -0.22, "quadrupole_splitting_mm_per_s": -0.48, "Vzz_1e21_V_per_m2": -3.12, "asymmetry": 0, "Vzz_axis": "along c"}}}, "ground_state": {"method": "r²SCAN", "program": "dft", "energy_above_hull_meV_per_atom": 0, "magnetic_order": "none"}, "notes_on_the_results": {"notes": ["The parameters are for atoms at rest. Velocities are for the γ ray of 73 keV. The splitting has the sign of eQVzz, for the ground level's tabulated quadrupole moment Q of +751 mb (Stone, IAEA, INDC(NDS)-0833, 2021).", "At Ir, a coarser mesh of k-points changes the quadrupole splitting by 0.04 mm/s.", "By Löwdin's projections in the DFT code, Ir's d orbitals hold 8.11 electrons, and dxy + dx²−y² − (dxz + dyz)/2 − dz² is −0.19, with z along the axis of Vzz. These counts move charge from anions to cations, so they compare only between sites with like neighbours, and to about 0.03 electron. A positive imbalance makes Vzz more positive, but uneven p orbitals, which aren't counted, often outweigh it.", "The isomer shift is against Ir metal, from the density at the nucleus by a straight line that is fitted to the measured shifts of 7 sites. So few sites make the known error itself unsure, and five of them are complex ions, which we calculated in salts of our own choice."]}, "run_times": {"this_property": ["r²SCAN single point with electric field gradients (10 atoms, 2,312 k-points): 85 s on 4 vCPUs (Intel Xeon).", "r²SCAN single point with electric field gradients on a coarser k-mesh as a check (10 atoms, 1,152 k-points): 47 s on 4 vCPUs (Intel Xeon).", "r²SCAN single point (10 atoms, 576 k-points): 28 s on 4 vCPUs (AMD EPYC).", "Together these used 11 vCPU-minutes."]}}